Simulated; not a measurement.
{"formula": "Al2SiO4F2", "space_group": "Pnma", "property": "surface energy and band edges", "of": {"face": "(1 0 0)", "termination": "half a plane of O2F4, with 2 Al at 1.03 Å beneath it as cut"}, "method": {"name": "r²SCAN on a slab, with HSE06 for the band edges that are marked so", "program": "dft", "known_error": "In our tests on ten faces, ionisation energies were on average 0.4 eV off in HSE06 and 0.8 in r²SCAN, and up to 1.1 and 1.7 too low (MgO), and seven faces' affinities 0.3 and 0.4 eV off on average, and up to 0.9 and 1.2; the surface energy is untested."}, "notes": ["The band edges are the crystal's own, and leave out the face's states in the gap.", "The cut leaves half of one plane on each side, and a face that ends in a whole plane can have very different values.", "The cut breaks 10.2 Al–F (1.79 to 1.80 Å) and 10.2 Al–O (1.90 Å) bonds per nm², for the two new faces together.", "The slab is bare and stoichiometric. A learned potential (PET-OMat) chose its cut and starting positions, from which r²SCAN relaxed it, with its middle held. A reconstruction may have been missed.", "The remaining notes are on the crystal's structure and ground state.", "The gap in r²SCAN is typically 20 to 30% too narrow, by our tests."], "caution": "Some of these results are doubtful; see the notes after them.", "values": {"surface_energy_J_per_m2": 1.71, "ionisation_energy_eV": 10.56, "electron_affinity_eV": 3.63, "ionisation_energy_hse06_eV": 11.49, "electron_affinity_hse06_eV": 3.41, "gap_at_face_eV": 5.47, "filled_surface_states_above_valence_top_eV": 1.06, "empty_surface_states_below_conduction_bottom_eV": 0.4, "tensile_surface_stress_averaged_over_directions_N_per_m": 0.0, "outer_atoms_move_out_from_slab_middle_A": {"O": -0.26, "F": 0.33}}, "structure": {"cell": {"a": 8.796, "b": 8.392, "c": 4.652}, "sites": [["Al", "8d", 0.1306, 0.0829, 0.0966], ["Si", "4c", 0.4402, 0.25, 0.8976], ["O", "4c", 0.0317, 0.25, 0.296], ["O", "4c", 0.2559, 0.25, 0.9578], ["O", "8d", 0.0108, 0.5922, 0.2107], ["F", "8d", 0.2476, 0.5569, 0.9023]], "relaxed_in": "r²SCAN", "starting_structure": "a measured one from the Crystallography Open Database", "slab": {"atoms": 108, "thickness_A": 26.4, "surface_cell": {"a": 4.65, "b": 8.39, "gamma": 90.0}}}, "ground_state": {"method": "r²SCAN", "program": "dft", "energy_above_hull_meV_per_atom": 0, "magnetic_order": "none"}, "notes_on_the_results": {"notes": ["Relaxing forms new Al–O bonds of 1.80 Å in place of severed ones.", "It moves F atoms by up to 1.9 Å, so the values are of a face that has rearranged, and may no longer end as it was cut.", "The gap is wider than any in our tests, so the band edges may be off by more than in those.", "Another cut of this face gives 1.77 J/m²."]}, "run_times": {"this_property": ["The learned potential PET-OMat, first guess at the structure, which DFT may not use (36 atoms): 12 s on 4 vCPUs (AMD EPYC).", "The learned potential PET-OMat, screening and relaxations of candidate slabs, 4 runs: from 2.6 min (at most 128 atoms, 1 face) to 12 min (at most 200 atoms, 6 faces) on 16 vCPUs, summing to 29 min.", "r²SCAN relaxation in a fixed cell, 8 runs (8 k-points, cell with vacuum): from 19 s (72 atoms, 5 steps) to 61 s (108 atoms, 5 steps) on 16 vCPUs (Intel Xeon), summing to 5.0 min.", "r²SCAN single point, 12 runs (cell with vacuum): from 11 s (72 atoms, 6 k-points) to 64 s (108 atoms, 15 k-points) on 16 vCPUs (Intel Xeon), summing to 6.3 min.", "r²SCAN single point, 3 runs (36 atoms): from 15 s (40 k-points) to 16 s (45 k-points) on 4 vCPUs (Intel Xeon), summing to 47 s.", "r²SCAN single point with band energies, 4 runs (108 atoms, bands at 22 k-points, cell with vacuum): from 58 s to 2.6 min (both of those: 15 k-points) on 16 vCPUs (Intel Xeon), summing to 6.0 min.", "r²SCAN single point with band energies, 2 runs (36 atoms, bands at 1 k-point): 14 s (16 k-points) and 17 s (45 k-points) on 4 vCPUs (Intel Xeon).", "HSE06 single point, 5 runs: from 10 s (36 atoms, 16 k-points) to 69 s (72 atoms, 6 k-points, cell with vacuum) on 16 vCPUs (Intel Xeon), summing to 4.2 min.", "Together these used 14 vCPU-hours.", "These runs were for 4 cuts of its faces together."]}}